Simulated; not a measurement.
{"formula": "RuHBr4", "space_group": "C2/c", "property": "refractive index and optical absorption", "method": {"name": "r²SCAN+rVV10 by independent particles, moved to HSE06's gap, without excitons, local fields, phonons or spin–orbit coupling", "program": "dft", "known_error": "We have no test on magnets, and in our tests on 54 other crystals with direct gaps over 1.2 eV, it missed the refractive index measured below the gap by 3% on average."}, "notes": ["The onsets share the error of HSE06's gap. In our one test on a magnet of a 4d or 5d metal HSE06's gap was about 2 eV wider than the measured one, and in 44 magnetic insulators of 3d metals it missed by 0.7 eV on average.", "The remaining notes are on the crystal's structure and ground state.", "Without a U, the gap in r²SCAN+rVV10 of a compound with moments on an open d shell can be several times too narrow.", "r²SCAN+rVV10 can choose the wrong magnetic order, or give one to a crystal that really has none."], "caution": "Some of these results are doubtful; see the notes after them.", "structure": {"cell": {"a": 5.819, "b": 17.64, "c": 6.468, "beta": 93.21}, "sites": [["Ru", "4e", 0, 0.0508, 0.25], ["H", "4e", 0, 0.6496, 0.25], ["Br", "8f", 0.2361, 0.0476, 0.5886], ["Br", "8f", 0.2458, 0.1531, 0.1045]], "relaxed_in": "r²SCAN+rVV10", "starting_structure": "a calculated one from the Alexandria database"}, "values": {"refractive_index_at_long_wavelengths": 2.2, "electronic_permittivity": 4.84, "refractive_index_at_589_nm": 2.17, "refractive_index_at_589_nm_by_polarisation": {"at 27° from c": 1.67, "nearly perpendicular to the ac plane": 2.42, "at 31° from a": 2.43}, "birefringence_at_long_wavelengths": 0.183, "birefringence_at_589_nm": 0.766, "abbe_number": null, "onset_of_direct_absorption_at_1_per_μm_eV": 1.88, "onset_above_band_gap_eV": 0.06, "onset_of_direct_absorption_at_10_per_μm_eV": 1.94, "direct_absorption_at_589_nm_per_μm": 17, "efficiency_of_an_ideal_solar_cell_0.5_μm_thick_by_direct_absorption_percent": 21.5}, "ground_state": {"method": "r²SCAN+rVV10", "program": "dft", "energy_above_hull_meV_per_atom": 46, "magnetic_order": "antiferromagnetic", "kind_of_order_is_decided_in_this_method": false}, "notes_on_the_results": {"notes": ["Every transition is moved up by 1.23 eV, which makes the least direct gap 1.87 eV, as in HSE06. The band gap in HSE06 is 1.82 eV, and without phonons nothing is absorbed between the two.", "The transition across r²SCAN+rVV10's least direct gap is forbidden or nearly so: its Kane energy 2|p|²/m is under 0.01 eV. The first transition at that point whose mean Kane energy is 1 eV or more lies 2.74 eV higher. But absorption is strong just above that gap, so the transition across the least direct gap doesn't describe the edge.", "The polarisations' onsets lie close together: their spread, from where one reaches 1 per μm to where all do, is 0.06 eV.", "Up to 9 eV, the mean ε₂, smoothed by 0.1 eV, has 6 peaks, of which the lowest in energy and the most prominent are 2.5 at 2.0 eV, 4.2 at 3.6 eV, 4.8 at 5.7 eV and 4.1 at 7.8 eV.", "Light of 589 nm lies above the direct gap, so the index there is the real part of a complex one, which we haven't tested and which can change fast with the wavelength. The mean index doesn't rise from 656 nm to 486, where it is 2.81 and 1.91, so it has no Abbe number.", "The mean indices, the absorption, its onsets and the efficiency are from n and k averaged over the three principal polarisations, whose permittivities are the eigenvalues of the complex tensor. The electronic permittivity is the mean of those eigenvalues in the static limit, and so needn't be the mean index squared. At 589 nm the three polarisations have indices of 1.67, 2.42 and 2.43, and coefficients 4πk/λ of 47, 4.6 and 0.14 per μm. Where the polarisations differ much, a real film or powder can be far from their mean, depending on its grains' size and orientation. Strong transitions at lower photon energies push at least one polarisation's ε₁ near or below zero there. Local fields and those transitions' lifetimes would move and weaken that resonance, so the values at this wavelength are only rough.", "Sunlight (AM1.5G) offers 19.0 mA/cm² above the band gap of 1.82 eV, of which a film 500 nm thick on a mirror, with no reflection at its front, absorbs 15.4 by direct transitions. With only the radiative loss of a perfect absorber with that gap, a film's efficiency would be 21.5%. That is as uncertain as the absorption near the edge.", "The shift exceeds the gap that it corrects, so the strength of the absorption near the edge is uncertain. Where that absorption is strong, the index is uncertain too, even at long wavelengths. In a magnet one shift for all transitions is crude, and those within an ion's own shell, which colour many such crystals, are missing. Local fields would lower the index and the absorption most for light polarised perpendicular to its layers. In our tests on four layered semiconductors, that index less the one within the layers was 0.2 to 0.6 too high, so a large birefringence may be half the real one, and a small one many times too small or of the wrong sign.", "The remaining notes are on the crystal's structure and ground state.", "The magnetic order is undecided, since the lowest states are too close to rank with confidence.", "The gap depends on the order: in r²SCAN+rVV10 and on the same k-points, another state, with a net moment of 1.0 μB per formula unit, has a gap that is 0.15 eV narrower.", "The ground state leaves out spin–orbit coupling, which is strong on Ru, and can change or remove the moments, and with them the order and any gap."]}, "run_times": {"this_property": ["HSE06 single point with band energies (24 atoms, 18 k-points, bands at 10 k-points, spin-polarised): 54 s on 32 vCPUs (Intel Xeon).", "r²SCAN+rVV10 single point with independent-particle optics (24 atoms, 72 k-points, 228 bands, k·p interpolation between the k-points, spin-polarised): 3.0 min on 16 vCPUs (Intel Xeon).", "r²SCAN+rVV10 single point with independent-particle optics (24 atoms, 72 k-points, 1 k-point for the optics, 57 empty bands, spin-polarised): 2.5 min on 16 vCPUs (Intel Xeon).", "Together these used 1.9 vCPU-hours."]}}